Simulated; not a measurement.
{"formula": "HfZrB4", "space_group": "P6/mmm", "property": "relaxed structure and formation energy", "method": {"name": "r²SCAN", "program": "dft", "known_error": "On alloys and other crystals with few anions or none in our tests, it missed measured formation enthalpies by 0.05 eV per atom and volumes by 1.5% on average. Its competing phases and elements may have used one too. Put on one zero, their energies agreed within 0.13 meV per atom in nine of ten, but about one magnetic run in fifty ended in another state."}, "notes": ["A learned potential took the relaxation's first steps, and DFT finished it. No distortion of lower symmetry was looked for, except any that an order of spins or orbitals brings, so the crystal may be unstable against one.", "The values with spin–orbit coupling rest on a further run, with no atom moved. All the others leave it out.", "The hull is built from a list of measured and predicted phases of these elements, in the same method. Most of those were relaxed by a learned potential and then loosely by DFT, which in a few left the potential's cell as it was.", "In our tests the cohesive energies of 22 transition metals missed by 0.4 eV per atom on average, and a compound carries its elements' errors in proportion.", "The states at the Fermi level are averaged over about 0.1 eV.", "The formation energy is relative to hcp Hf, ω-Zr (lower in r²SCAN than its usual form) and α-rhombohedral B."], "structure": {"cell": {"a": 3.152, "c": 7.03}, "sites": [["Hf", "1a", 0, 0, 0], ["Zr", "1b", 0, 0, 0.5], ["B", "4h", "1/3", "2/3", 0.246]], "relaxed_in": "r²SCAN", "before_relaxation": {"source": "a calculated one from the Open Quantum Materials Database", "space_group": "P6/mmm", "cell": {"a": 3.157, "c": 7.032}, "sites": [["Hf", "1a", 0, 0, 0], ["Zr", "1b", 0, 0, 0.5], ["B", "4h", "1/3", "2/3", 0.246]]}}, "values": {"formation_energy_eV_per_atom": -1.068, "energy_above_hull_meV_per_atom": 0, "cohesive_energy_eV_per_atom": 7.2, "band_gap_eV": 0.0, "states_at_fermi_level_per_eV_per_atom": 0.09, "unenhanced_sommerfeld_coefficient_mJ_per_K2_per_mol_of_atoms": 0.21, "density_g_per_cm3": 8.59, "volume_Å3_per_atom": 10.08, "magnetic_order": "none", "formation_energy_with_spin_orbit_eV_per_atom": -1.068, "band_gap_with_spin_orbit_eV": 0.0, "states_at_fermi_level_with_spin_orbit_per_eV_per_atom": 0.09, "dimensions_of_bonding": 3, "is_polar": false, "nearest_neighbours_Å": {"B–B": 1.82, "Hf–B": 2.51, "Zr–B": 2.55}, "neighbours": {"Hf": "12 B at 2.51 Å, 6 Hf at 3.15 Å and 2 Zr at 3.51 Å", "Zr": "12 B at 2.55 Å, 6 Zr at 3.15 Å and 2 Hf at 3.51 Å", "B": "3 B at 1.82 Å, 3 Hf at 2.51 Å and 3 Zr at 2.55 Å"}, "lowest_mixture_of_other_formulas": [{"formula": "HfB2", "space_group": "P6/mmm", "share_of_atoms": 0.5, "formation_energy_eV_per_atom": -1.07, "structure_is_from": "the Materials Project"}, {"formula": "ZrB2", "space_group": "P6/mmm", "share_of_atoms": 0.5, "formation_energy_eV_per_atom": -1.063, "structure_is_from": "the Materials Project"}], "energy_above_that_mixture_meV_per_atom": -1}, "notes_on_the_results": {"notes": ["Another structure of this formula, one from the Materials Project in space group Pmmm, lies 2 meV per atom above the crystal, which counts as a tie, and has nearly the same volume.", "The relaxed crystal is itself among the listed phases, one from OQMD.", "No lower state came from starting with parallel spins.", "Its electrons could fill whole bands, but these overlap the next by at least 1.15 eV."]}, "run_times": {"relaxation_and_ground_state": ["The learned potential PET-MAD, first guess at the structure, which DFT may not use (6 atoms): 10 s on 4 vCPUs (Intel Xeon).", "r²SCAN single point, 5 runs (6 atoms): from 5 s (605 k-points, light settings) to 10 s (1,792 k-points) on 4 vCPUs (AMD EPYC), summing to 38 s.", "r²SCAN relaxation, 2 runs (6 atoms): 10 s (864 k-points, 5 steps) and 10 s (1,792 k-points, 4 steps) on 4 vCPUs (AMD EPYC).", "r²SCAN single point with band energies (6 atoms, 882 k-points, bands at 300 k-points): 15 s on 4 vCPUs (AMD EPYC).", "r²SCAN single point with density of states (6 atoms, 324 k-points, 2,592-point k-mesh for the density of states): 16 s on 4 vCPUs (AMD EPYC).", "r²SCAN+SOC single point with density of states (6 atoms, 324 k-points, 2,592-point k-mesh for the density of states): 11 s on 16 vCPUs (AMD EPYC).", "Together these used 9.5 vCPU-minutes."]}}